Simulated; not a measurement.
{"formula": "TaNiB", "space_group": "Cmcm", "property": "surface energy and work function", "of": {"face": "(0 1 0)", "termination": "Ni, with Ta at 1.39 Å beneath it as cut"}, "method": {"name": "r²SCAN on a slab", "program": "dft", "known_error": "In our r²SCAN tests, work functions were 0.2 eV too low on average and up to 0.7 (37 faces of 16 crystals), and five elements' mean surface energies within 21% of measurement; compounds' are untested."}, "notes": ["The slab has no spin, so any moment that Ni would take up at the face is left out.", "The surface stress is rough: in our test on one face of a metal, it went from 0.8 to 1.9 N/m with the mesh and the thickness.", "The cut breaks 40.1 Ni–Ni (2.54 Å) and 20.1 Ta–Ni (2.60 Å) bonds per nm², for the two new faces together.", "The slab is bare and stoichiometric. A learned potential (PET-OMat) chose its cut and starting positions, from which r²SCAN relaxed it. A reconstruction may have been missed, and no other thickness was tried.", "The values leave out spin–orbit coupling.", "The remaining notes are on the crystal's structure and ground state.", "A real form can lie above another if it is made at high pressure or temperature. DFT can also misrank two forms, as r²SCAN puts rutile above anatase, and hcp Co above bcc."], "caution": "The crystal's structure or ground state is in some doubt; see the notes after the results.", "values": {"surface_energy_J_per_m2": 3.04, "work_function_eV": 5.06, "tensile_surface_stress_averaged_over_directions_N_per_m": 3.3, "outer_atoms_move_out_from_slab_middle_A": {"Ni": -0.04}}, "structure": {"cell": {"a": 3.266, "b": 13.212, "c": 3.053}, "sites": [["Ta", "4c", 0, 0.0989, 0.25], ["Ni", "4c", 0, 0.2958, 0.25], ["B", "4c", 0, 0.4646, 0.25]], "relaxed_in": "r²SCAN", "starting_structure": "a calculated one from the Materials Project", "slab": {"atoms": 12, "thickness_A": 13.2, "surface_cell": {"a": 3.05, "b": 3.27, "gamma": 90.0}}}, "ground_state": {"method": "r²SCAN", "program": "dft", "energy_above_hull_meV_per_atom": 31, "magnetic_order": "none"}, "notes_on_the_results": {"notes": ["The remaining notes are on the crystal's structure and ground state.", "The crystal lies 31 meV per atom above another structure of this formula, one from our own calculations in space group Pnma."]}, "run_times": {"this_property": ["The learned potential PET-OMat, first guess at the structure, which DFT may not use (6 atoms): 8 s on 4 vCPUs (Intel Xeon).", "The learned potential PET-OMat, screening and relaxations of candidate slabs, 4 runs (at most 112 atoms): from 28 s (1 face) to 2.1 min (13 faces) on 16 vCPUs (AMD EPYC), summing to 3.9 min.", "r²SCAN relaxation in a fixed cell, 3 runs (cell with vacuum): from 14 s (12 atoms, 144 k-points, 4 steps) to 47 s (42 atoms, 36 k-points, 5 steps) on 16 vCPUs (AMD EPYC), summing to 1.7 min.", "r²SCAN single point, 3 runs: from 30 s (6 atoms, 3,060 k-points) to 36 s (6 atoms, 3,024 k-points) on 4 vCPUs (AMD EPYC), summing to 99 s.", "r²SCAN single point, 3 runs: from 9 s (6 atoms, 3,600 k-points) to 64 s (42 atoms, 90 k-points, cell with vacuum) on 16 vCPUs (AMD EPYC), summing to 1.9 min.", "Together these used 2.1 vCPU-hours.", "These runs were for 3 cuts of its faces together."]}}